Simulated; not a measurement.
{"formula": "MgSe", "space_group": "P6_3mc", "property": "phonon-limited carrier mobility", "of": {"carriers": "electrons"}, "method": {"name": "Iterated Boltzmann equation with all phonons and electron–phonon matrix elements in PBEsol at the structure given, dipoles and quadrupoles included, on bands that our own script fitted to HSE06's, without spin–orbit coupling", "program": "ABINIT 10.8.3, and our DFT code for HSE06's bands", "known_error": "It leaves out defects, dopants and two-phonon scattering, and in our tests on ten mobilities it gave 0.7 to 3.2 times the measured value, and typically 1.7 times."}, "notes": ["The conductivity mass is the harmonic mean over three axes.", "Values without an axis are means over directions.", "The acoustic phonons' share is that of the resistivity's mean over directions, on the coarser mesh of wavevectors.", "The remaining notes are on the crystal's structure and ground state.", "A real form can lie above another if it is made at high pressure or temperature. DFT can also misrank two forms, as r²SCAN puts rutile above anatase, and hcp Co above bcc.", "The gap in r²SCAN+rVV10 is typically 20 to 30% too narrow, by our tests."], "structure": {"cell": {"a": 4.208, "c": 6.791}, "sites": [["Mg", "2b", "1/3", "2/3", 0], ["Se", "2b", "1/3", "2/3", 0.3787]], "relaxed_in": "r²SCAN+rVV10", "starting_structure": "a calculated one from the Materials Project"}, "values": {"drift_mobility_300K_cm2_per_V_s": 300, "drift_mobility_by_axis_300K_cm2_per_V_s": {"a": 310, "c": 280}, "weighted_mobility_300K_cm2_per_V_s": 29, "diffusion_coefficient_300K_cm2_per_s": 7.8, "momentum_relaxation_time_300K_fs": 37, "acoustic_branches_share_of_resistance_to_nearest_5_percent": 15, "conductivity_mass_300K_in_electron_masses": 0.22, "conductivity_mass_by_axis_300K_in_electron_masses": {"a": 0.22, "c": 0.21}, "density_of_states_mass_of_all_valleys_300K_in_electron_masses": 0.21, "effective_density_of_states_300K_1e19_per_cm3": 0.24, "modelled_seebeck_coefficient_at_1e18_per_cm3_300K_microvolt_per_K": -250, "modelled_highest_power_factor_300K_microwatt_per_cm_K2": 3.5, "electronic_permittivity": 4.2, "static_permittivity": 6.8, "highest_phonon_energy_meV": 43}, "ground_state": {"method": "r²SCAN+rVV10", "program": "our DFT code", "energy_above_hull_meV_per_atom": 19, "magnetic_order": "none"}, "notes_on_the_results": {"notes": ["The electrons lie in one valley at Γ.", "The permittivities are PBEsol's, with its gap widened by 1.14 eV, as much as HSE06 widens it between PBEsol's edges. 1/ε∞ − 1/ε₀, together with the polar phonons' energy, sets how strongly those of long wavelength scatter. At shorter wavelengths the scattering keeps more of PBEsol's own screening.", "The Seebeck coefficient and the power factor are from a model with these carriers alone, in which the conductivity is a power of the energy, fitted to the Boltzmann equation's solution. The power factor is the highest within the doping that the model covers, at about 3 × 10¹⁸ per cm³. The model leaves out scattering by dopants, screening by their carriers, and phonon drag. In our tests on 19 samples of seven crystals, within the doping that it covers, it gave 0.3 to 1.4 times the measured Seebeck coefficients, and typically 0.8 times. It gave 1.2 to 6 times four measured power factors. Whether a crystal with so wide a gap can be doped that far isn't calculated.", "With PBEsol's own bands (conductivity mass 0.2 mₑ) and electronic permittivity (4.8), the mobility would be about 1.3 times as high. With a third as many wavevectors for the carriers, the mobility changes by under 2%. That is for the mean. The coarser mesh gives 320 in the basal plane and 270 along c.", "The remaining notes are on the crystal's structure and ground state.", "The crystal lies 19 meV per atom above another structure of this formula, a measured one (COD 9008673) in space group Fm-3m."]}, "run_times": {"this_property": ["ABINIT, PBEsol search for band valleys with its ground state (4 atoms): 57 s on 32 vCPUs (AMD EPYC).", "ABINIT, PBEsol DFPT electron–phonon coupling with its ground state and iterative Boltzmann mobilities (4 atoms, 48-point q-mesh, k-meshes up to 102×102×52 near the band edge): 10 min on 60 vCPUs (AMD EPYC)."]}}